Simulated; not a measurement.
{"formula": "Pd4CuIn", "space_group": "C2/m", "property": "electric field gradients and quadrupole couplings", "method": {"name": "r²SCAN", "program": "our DFT code", "known_error": "In our tests on 74 crystals, 83 quadrupole couplings of various elements lay typically 10% from the measured ones, and within 25% four times in five, though small ones can be far off."}, "notes": ["The gradients are for atoms at rest. Vzz is the tensor's principal value of largest size. A coupling is the size of eQVzz/h, for the isotope's tabulated quadrupole moment Q (Stone, IAEA, INDC(NDS)-0833, 2021). A site's number counts its element's sites in the structure's order.", "Spin–orbit coupling is left out, which can move the gradients at and beside In. In our tests it moved some heavy elements' by next to nothing, and Bi's in Bi₂Se₃ by over half."], "caution": "Some of these results are doubtful; see the notes after them.", "values": {"sites": {"Pd1": {"Vzz_1e21_V_per_m2": 1.95, "asymmetry": 0.42, "isotope": "105Pd", "quadrupole_coupling_size_MHz": 31.1, "highest_NQR_line_MHz": 9.02}, "Pd2": {"Vzz_1e21_V_per_m2": 1.73, "asymmetry": 0.95, "isotope": "105Pd", "quadrupole_coupling_size_MHz": 27.7, "highest_NQR_line_MHz": 7.39}, "Cu": {"Vzz_1e21_V_per_m2": 2.39, "asymmetry": 0.59, "Vzz_axis": "towards a neighbouring In", "isotope": "63Cu", "quadrupole_coupling_size_MHz": 12.7, "highest_NQR_line_MHz": 6.71}, "In": {"Vzz_1e21_V_per_m2": 4.08, "asymmetry": 0.94, "isotope": "115In", "quadrupole_coupling_size_MHz": 76.1, "highest_NQR_line_MHz": 11.7}}}, "structure": {"cell": {"a": 4.743, "b": 8.481, "c": 4.72, "beta": 106.67}, "sites": [["Pd", "4g", 0, 0.3339, 0], ["Pd", "4h", 0, 0.162, 0.5], ["Cu", "2a", 0, 0, 0], ["In", "2d", 0, 0.5, 0.5]], "relaxed_in": "r²SCAN", "starting_structure": "a calculated one from the Alexandria database"}, "ground_state": {"method": "r²SCAN", "program": "our DFT code", "energy_above_hull_meV_per_atom": 57, "magnetic_order": "none"}, "notes_on_the_results": {"notes": ["By Löwdin's projections, Cu's d orbitals hold 9.77 electrons, and dxy + dx²−y² − (dxz + dyz)/2 − dz² is +0.02, with z along the axis of Vzz. These counts move charge from anions to cations, so they compare only between sites with like neighbours, and to about 0.03 electron. A positive imbalance makes Vzz more positive, but uneven p orbitals, which aren't counted, often outweigh it.", "The gradient at Pd1 and Pd2 is what is left of large parts that cancel. In our repeats of gradients over 0.3 × 10²¹ V/m² that passed our other checks, our DFT code's and VASP's sizes differed by over a quarter at 3 of 36 sites of Pd and 12 of 55 of Pt.", "At Pd1, Pd2 and In, a coarser mesh of k-points may change the gradient by up to a quarter, or by 0.04 × 10²¹ V/m² where it is small.", "Where the asymmetry is near 1, Vzz's sign and axis say little."]}, "run_times": {"this_property": ["Our DFT code, r²SCAN single point with electric field gradients, 2 runs (6 atoms): 16 s (2,304 k-points) and 56 s (4,500 k-points) on 16 vCPUs.", "Our DFT code, r²SCAN single point (6 atoms, 972 k-points): 77 s on 4 vCPUs (Intel Xeon).", "Together these used 24 vCPU-minutes."]}}